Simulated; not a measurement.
{"material": "amorphous Si₀.₆Ca₀.₄O₁.₆ on Si₃Ge", "family": "amorphous insulators on silicon, germanium and other cubic channels", "design": {"channel": "Si3Ge", "host": "Si", "guest": "Ca", "share": 0.4, "nitrogen": 0}, "what": "one periodic stack of amorphous Si₀.₆Ca₀.₄O₁.₆ and Si₃Ge(001), with two interfaces", "formula": "Ca20Ge24O96Si94", "method": "A stack is periodic, with two abrupt interfaces on Si₃Ge(001), and has no native oxide, interlayer, hydrogen or fixed charge. The insulator has just enough extra anions to take the electrons of the faces' cut bonds. The channel is an unstrained, ordered cell of eight atoms, and not a random alloy. The insulator was melted and quenched between the faces by the learned potential PET-MAD, with every mass set to 25 u, under restraints that keep the channel whole, its back bonds free of anions, the anions apart and the film unpolarised. Then r²SCAN relaxed it for up to about eight steps at one k-point, with the channel's inner planes held, and lined up the two sides by the potentials at their atoms. The insulator's edges are medians over 6 cells of the glass alone, which PET-MAD quenched and r²SCAN relaxed. They are from PBE0 with 1/ε∞ of exact exchange, in one snapshot of PET-MAD's zero-point and 300 K vibrations. The channel's edges are HSE06's at r²SCAN's lattice, with the valence edge raised as spin–orbit coupling raises r²SCAN's. The code is our DFT code, but for the channel's lattice and spin–orbit shift and the glass's ε∞, which are VASP's.", "check_against_measurements": {"summary": "This method failed its check, against internal photoemission from one group on 12 channels and photoemission from seven groups on silicon. Between channels, a change in the insulator's conduction edge over the channel's valence edge was 0.68 eV off (root mean square), where 0.5 was allowed and predicting no change gives 0.70. A change of insulator was 0.69 eV off for electrons, against 0.64, and 0.87 for holes, against 0.92. Without silica, both were about twice as far off as predicting no change. Against internal photoemission, the conduction edges of insulators other than silica lay 0.5 eV too low on silicon, on average, and 0.5 eV too high on germanium. Barriers for holes were 0.7 eV too high on average, and Al₂O₃'s and HfO₂'s on silicon 0.9 to 2.3 eV too high. Nine of the alloy channels weren't compared, SiGe among them. The channel's gap, which the barrier for electrons subtracts, is unchecked, as are the density, the permittivity and the bonds.", "properties": {}}, "caveats": ["The potential feels no long-range field, and it sets where the ions near the interface end up, and so the interface's dipole. Melting eight pairs again in r²SCAN moved their mean barriers by up to 0.7 eV, and the standard errors leave that out.", "A stack has a gap if r²SCAN gives it over 0.3 eV at its one k-point. The others are averaged in, and the mean is unsound if they are the majority.", "By our own rule, a cell is partly crystallised if its cations' strongest Bragg peak is over half a perfect crystal's. Glassy ones have 0.15 to 0.4 of it, and some lie between.", "The hybrid's gaps of these glasses can miss those of real films by about 2 eV either way. Silica's is 9.9 eV against a measured 8.9 (Afanas'ev and Stesmans, 2000)."], "against_photoemission": "This very pair wasn't compared. In the check's Si₀.₆Hf₀.₄O₂ on Si, the insulator's conduction edge over the channel's valence edge is 0.28 eV above one group's measured value, and the barrier for holes is 1.22 eV above one group's measured value. In the check's SiO₂ on Si, the insulator's conduction edge over the channel's valence edge is 0.11 eV below the median of 3 series of measurements (whose values span 0.2 eV), and the barrier for holes is 1.13 eV above the median of 5 series of measurements (whose values span 0.5 eV). This design may miss by another amount.", "this_stack": {"electron_barrier_ev": 2.613, "hole_barrier_ev": 4.356, "r2scan_gap_at_one_k_point_ev": 0.413}, "mean_of_all_stacks": {"electron_barrier_ev": 2.541, "hole_barrier_ev": 4.429, "percent_with_a_gap": 90.0}, "partly_crystallised": false, "strongest_bragg_peak_of_the_cations": 0.183, "mean_atom_of_the_channel_faces": {"bonds_to_insulator_anions": 2.125, "bonds_to_insulator_cations": 0.0, "bonds_along_the_face": 0.0, "share_with_under_four_bonds": 0.062}, "largest_force_left_ev_angstrom": 0.419, "quench_ps": 13.8, "structure_from_learned_potential": {"lattice_angstrom": [[10.99, 0.0, 0.0], [0.0, 10.99, 0.0], [0.0, 0.0, 32.667]], "sites_fractional": [["Si", 0.9754, 0.9742, 0.4273], ["Si", 0.2679, 0.2855, 0.4178], ["Si", 0.0216, 0.5055, 0.4157], ["Si", 0.1766, 0.7337, 0.4456], ["Si", 0.5259, 0.0325, 0.4158], ["Si", 0.7346, 0.2362, 0.4058], ["Si", 0.4581, 0.5044, 0.4199], ["Si", 0.7747, 0.7591, 0.4225], ["Ge", 0.1314, 0.3778, 0.3724], ["Si", 0.3732, 0.1335, 0.3798], ["Ge", 0.1286, 0.8672, 0.3868], ["Si", 0.3618, 0.6426, 0.3772], ["Ge", 0.6145, 0.3959, 0.3802], ["Si", 0.8918, 0.1222, 0.3796], ["Ge", 0.6235, 0.865, 0.382], ["Si", 0.8813, 0.6269, 0.3789], ["Si", 0.003, 0.2491, 0.3355], ["Ge", 0.2495, 0.9993, 0.3396], ["Si", 0.0051, 0.7509, 0.3377], ["Ge", 0.2582, 0.5086, 0.3334], ["Si", 0.4986, 0.2532, 0.3366], ["Ge", 0.7509, 0.9974, 0.3378], ["Si", 0.4992, 0.7491, 0.3367], ["Ge", 0.7541, 0.5064, 0.3364], ["Si", 0.1236, 0.1264, 0.2944], ["Si", 0.3764, 0.3736, 0.2944], ["Si", 0.1236, 0.6264, 0.2944], ["Si", 0.3764, 0.8736, 0.2944], ["Si", 0.6236, 0.1264, 0.2944], ["Si", 0.8764, 0.3736, 0.2944], ["Si", 0.6236, 0.6264, 0.2944], ["Si", 0.8764, 0.8736, 0.2944], ["Si", 0.9986, 0.0014, 0.2532], ["Si", 0.2514, 0.2486, 0.2532], ["Si", 0.9986, 0.5014, 0.2532], ["Si", 0.2514, 0.7486, 0.2532], ["Si", 0.4986, 0.0014, 0.2532], ["Si", 0.7514, 0.2486, 0.2532], ["Si", 0.4986, 0.5014, 0.2532], ["Si", 0.7514, 0.7486, 0.2532], ["Ge", 0.1236, 0.3736, 0.2112], ["Si", 0.3764, 0.1264, 0.2112], ["Ge", 0.1236, 0.8736, 0.2112], ["Si", 0.3764, 0.6264, 0.2112], ["Ge", 0.6236, 0.3736, 0.2112], ["Si", 0.8764, 0.1264, 0.2112], ["Ge", 0.6236, 0.8736, 0.2112], ["Si", 0.8764, 0.6264, 0.2112], ["Si", 0.9986, 0.2486, 0.1682], ["Ge", 0.2514, 0.0014, 0.1682], ["Si", 0.9986, 0.7486, 0.1682], ["Ge", 0.2514, 0.5014, 0.1682], ["Si", 0.4986, 0.2486, 0.1682], ["Ge", 0.7514, 0.0014, 0.1682], ["Si", 0.4986, 0.7486, 0.1682], ["Ge", 0.7514, 0.5014, 0.1682], ["Si", 0.1236, 0.1264, 0.1262], ["Si", 0.3764, 0.3736, 0.1262], ["Si", 0.1236, 0.6264, 0.1262], ["Si", 0.3764, 0.8736, 0.1262], ["Si", 0.6236, 0.1264, 0.1262], ["Si", 0.8764, 0.3736, 0.1262], ["Si", 0.6236, 0.6264, 0.1262], ["Si", 0.8764, 0.8736, 0.1262], ["Si", 0.0035, 0.9913, 0.0866], ["Si", 0.2533, 0.2443, 0.0828], ["Si", 0.9975, 0.4997, 0.0838], ["Si", 0.2531, 0.7478, 0.0859], ["Si", 0.4943, 0.0085, 0.0827], ["Si", 0.7414, 0.2547, 0.0835], ["Si", 0.5061, 0.4932, 0.0867], ["Si", 0.7618, 0.7426, 0.0839], ["Ge", 0.1058, 0.3572, 0.0425], ["Si", 0.3878, 0.144, 0.0355], ["Ge", 0.12, 0.8568, 0.042], ["Si", 0.3804, 0.6174, 0.0485], ["Ge", 0.5978, 0.361, 0.0362], ["Si", 0.8739, 0.1193, 0.0507], ["Ge", 0.6254, 0.8692, 0.0468], ["Si", 0.8938, 0.6255, 0.0364], ["Si", 0.9893, 0.2093, 0.0007], ["Ge", 0.223, 0.0198, 0.006], ["Si", 0.0589, 0.7001, 0.9903], ["Ge", 0.2528, 0.4842, 0.0094], ["Si", 0.4782, 0.317, 0.9627], ["Ge", 0.7764, 0.9783, 0.0067], ["Si", 0.5205, 0.7233, 0.0089], ["Ge", 0.7322, 0.5161, 0.0001], ["O", 0.1567, 0.4701, 0.8473], ["O", 0.6628, 0.3957, 0.6326], ["O", 0.2839, 0.8296, 0.5979], ["O", 0.2585, 0.9205, 0.9622], ["O", 0.3724, 0.3855, 0.4311], ["O", 0.3317, 0.3803, 0.9745], ["O", 0.3004, 0.6323, 0.6993], ["O", 0.8793, 0.2404, 0.9651], ["O", 0.0907, 0.0823, 0.7695], ["O", 0.0192, 0.999, 0.4761], ["O", 0.7226, 0.0443, 0.9606], ["Si", 0.2634, 0.4737, 0.541], ["Si", 0.8441, 0.7567, 0.5665], ["O", 0.702, 0.2112, 0.5794], ["O", 0.8841, 0.6188, 0.5582], ["Si", 0.1874, 0.9438, 0.5927], ["O", 0.133, 0.9188, 0.7105], ["Si", 0.9941, 0.0932, 0.8101], ["O", 0.469, 0.714, 0.8331], ["Si", 0.4239, 0.834, 0.6196], ["O", 0.7691, 0.184, 0.898], ["O", 0.5146, 0.4305, 0.8072], ["O", 0.969, 0.4656, 0.796], ["Si", 0.172, 0.9564, 0.7572], ["O", 0.6285, 0.5079, 0.7125], ["Si", 0.7434, 0.1828, 0.9462], ["O", 0.6402, 0.1287, 0.4167], ["Ca", 0.753, 0.6354, 0.7415], ["Si", 0.031, 0.8866, 0.5103], ["O", 0.0527, 0.9955, 0.9217], ["O", 0.4909, 0.0697, 0.8607], ["O", 0.4948, 0.7655, 0.5128], ["Ca", 0.9185, 0.3187, 0.8941], ["Ca", 0.2063, 0.1437, 0.5275], ["O", 0.3836, 0.8107, 0.8975], ["O", 0.4578, 0.1465, 0.5312], ["O", 0.5817, 0.6443, 0.9016], ["O", 0.0851, 0.0587, 0.8474], ["O", 0.4141, 0.2389, 0.9222], ["O", 0.1332, 0.1337, 0.6769], ["Si", 0.8931, 0.3406, 0.7882], ["Ca", 0.7193, 0.9446, 0.6496], ["O", 0.4778, 0.2566, 0.6037], ["O", 0.0509, 0.6224, 0.642], ["O", 0.754, 0.3695, 0.8033], ["O", 0.3283, 0.3356, 0.5431], ["O", 0.1143, 0.4719, 0.7006], ["Si", 0.4457, 0.6792, 0.8832], ["O", 0.6881, 0.818, 0.8438], ["Si", 0.062, 0.0056, 0.6756], ["O", 0.523, 0.8832, 0.5855], ["Si", 0.0485, 0.7283, 0.7809], ["O", 0.1563, 0.5908, 0.9786], ["Si", 0.5671, 0.0817, 0.5042], ["Ca", 0.733, 0.0049, 0.8656], ["O", 0.6601, 0.2454, 0.7296], ["O", 0.4564, 0.6966, 0.6307], ["O", 0.8079, 0.3788, 0.5285], ["Ca", 0.247, 0.4025, 0.9082], ["O", 0.0155, 0.6748, 0.8268], ["O", 0.8399, 0.8164, 0.6105], ["Ca", 0.7914, 0.9276, 0.7468], ["O", 0.1228, 0.6055, 0.4304], ["Si", 0.5873, 0.1481, 0.7039], ["Si", 0.7036, 0.2846, 0.5357], ["Si", 0.0961, 0.3566, 0.4858], ["O", 0.125, 0.9373, 0.5457], ["O", 0.9075, 0.8482, 0.5321], ["Si", 0.2188, 0.548, 0.7274], ["Si", 0.6105, 0.734, 0.8145], ["Ca", 0.1128, 0.2738, 0.7268], ["O", 0.0912, 0.7774, 0.4841], ["O", 0.9081, 0.91, 0.9839], ["O", 0.6309, 0.963, 0.5229], ["O", 0.6207, 0.2547, 0.9588], ["O", 0.9554, 0.2376, 0.819], ["Ca", 0.7823, 0.3666, 0.6923], ["Si", 0.0257, 0.5268, 0.838], ["Si", 0.9583, 0.8907, 0.9372], ["Si", 0.3867, 0.882, 0.9429], ["O", 0.6197, 0.0074, 0.7138], ["O", 0.9168, 0.2999, 0.7423], ["Ca", 0.3275, 0.5241, 0.8144], ["Si", 0.4198, 0.1032, 0.9019], ["O", 0.933, 0.5117, 0.8754], ["Si", 0.4143, 0.657, 0.4941], ["Ca", 0.7293, 0.5638, 0.5136], ["O", 0.7386, 0.6805, 0.4606], ["Ca", 0.8254, 0.6917, 0.8778], ["O", 0.0582, 0.2849, 0.5259], ["O", 0.3686, 0.5751, 0.5323], ["O", 0.4909, 0.0342, 0.4646], ["O", 0.6849, 0.5995, 0.8144], ["Si", 0.5848, 0.8378, 0.5434], ["Si", 0.0, 0.5094, 0.6686], ["Ca", 0.4989, 0.3795, 0.7386], ["Si", 0.6251, 0.2634, 0.6195], ["O", 0.6754, 0.1824, 0.4997], ["Si", 0.6483, 0.4533, 0.8241], ["O", 0.1875, 0.2574, 0.4603], ["O", 0.7518, 0.5049, 0.9429], ["O", 0.1256, 0.8536, 0.79], ["O", 0.8721, 0.0164, 0.8053], ["Ca", 0.9283, 0.7624, 0.6728], ["O", 0.3092, 0.7193, 0.467], ["O", 0.6031, 0.7825, 0.7685], ["O", 0.3568, 0.5671, 0.8833], ["O", 0.864, 0.8774, 0.4323], ["O", 0.1511, 0.6314, 0.7634], ["O", 0.1071, 0.2355, 0.9037], ["O", 0.1894, 0.4969, 0.5812], ["O", 0.0276, 0.7578, 0.945], ["O", 0.2753, 0.0639, 0.8906], ["Si", 0.6261, 0.5056, 0.9163], ["Ca", 0.3504, 0.9402, 0.8338], ["Si", 0.1266, 0.094, 0.8942], ["O", 0.4549, 0.7815, 0.9693], ["O", 0.0927, 0.9357, 0.6308], ["O", 0.7222, 0.7776, 0.6888], ["O", 0.1055, 0.1257, 0.9869], ["O", 0.9608, 0.3903, 0.6434], ["O", 0.697, 0.7468, 0.5509], ["O", 0.3165, 0.963, 0.764], ["O", 0.6631, 0.4381, 0.8736], ["O", 0.9179, 0.9847, 0.6835], ["Ca", 0.9775, 0.4406, 0.5765], ["O", 0.8568, 0.8741, 0.9029], ["Ca", 0.4709, 0.8609, 0.7205], ["O", 0.8828, 0.558, 0.6938], ["O", 0.5701, 0.3609, 0.537], ["Ca", 0.3357, 0.1236, 0.6511], ["O", 0.4465, 0.191, 0.702], ["O", 0.6408, 0.1561, 0.6537], ["Si", 0.4585, 0.2788, 0.5548], ["O", 0.9322, 0.7571, 0.7531], ["O", 0.6269, 0.6384, 0.991], ["O", 0.9928, 0.4148, 0.4554], ["O", 0.423, 0.9317, 0.656], ["Ca", 0.6322, 0.6044, 0.6549], ["O", 0.2885, 0.4379, 0.751], ["O", 0.4646, 0.0058, 0.9368], ["O", 0.1828, 0.4709, 0.4992], ["O", 0.2544, 0.0724, 0.5895], ["O", 0.4954, 0.5672, 0.4645], ["Ca", 0.2517, 0.6272, 0.6323], ["O", 0.514, 0.4466, 0.9398]]}, "structure_after_r2scan": {"lattice_angstrom": [[10.99, 0.0, 0.0], [0.0, 10.99, 0.0], [0.0, 0.0, 32.667]], "sites_fractional": [["Si", 0.9635, 0.9797, 0.4274], ["Si", 0.2611, 0.2916, 0.4176], ["Si", 0.015, 0.5105, 0.4148], ["Si", 0.1626, 0.7383, 0.4464], ["Si", 0.5178, 0.0343, 0.4153], ["Si", 0.7191, 0.2355, 0.4024], ["Si", 0.4478, 0.5101, 0.4201], ["Si", 0.7658, 0.7658, 0.4224], ["Ge", 0.1256, 0.3827, 0.3718], ["Si", 0.3676, 0.1382, 0.38], ["Ge", 0.1191, 0.8725, 0.3887], ["Si", 0.3526, 0.6516, 0.3777], ["Ge", 0.6104, 0.4039, 0.3826], ["Si", 0.8837, 0.1286, 0.3789], ["Ge", 0.6155, 0.8675, 0.3814], ["Si", 0.8742, 0.6323, 0.3794], ["Si", 0.0015, 0.2488, 0.3348], ["Ge", 0.2472, 0.9982, 0.3399], ["Si", 0.0035, 0.7512, 0.3381], ["Ge", 0.2593, 0.5099, 0.3332], ["Si", 0.499, 0.2548, 0.3371], ["Ge", 0.7482, 0.9964, 0.3373], ["Si", 0.4966, 0.7453, 0.3361], ["Ge", 0.7522, 0.5059, 0.3365], ["Si", 0.1236, 0.1264, 0.2944], ["Si", 0.3764, 0.3736, 0.2944], ["Si", 0.1236, 0.6264, 0.2944], ["Si", 0.3764, 0.8736, 0.2944], ["Si", 0.6236, 0.1264, 0.2944], ["Si", 0.8764, 0.3736, 0.2944], ["Si", 0.6236, 0.6264, 0.2944], ["Si", 0.8764, 0.8736, 0.2944], ["Si", 0.9986, 0.0014, 0.2532], ["Si", 0.2514, 0.2486, 0.2532], ["Si", 0.9986, 0.5014, 0.2532], ["Si", 0.2514, 0.7486, 0.2532], ["Si", 0.4986, 0.0014, 0.2532], ["Si", 0.7514, 0.2486, 0.2532], ["Si", 0.4986, 0.5014, 0.2532], ["Si", 0.7514, 0.7486, 0.2532], ["Ge", 0.1236, 0.3736, 0.2112], ["Si", 0.3764, 0.1264, 0.2112], ["Ge", 0.1236, 0.8736, 0.2112], ["Si", 0.3764, 0.6264, 0.2112], ["Ge", 0.6236, 0.3736, 0.2112], ["Si", 0.8764, 0.1264, 0.2112], ["Ge", 0.6236, 0.8736, 0.2112], ["Si", 0.8764, 0.6264, 0.2112], ["Si", 0.9986, 0.2486, 0.1682], ["Ge", 0.2514, 0.0014, 0.1682], ["Si", 0.9986, 0.7486, 0.1682], ["Ge", 0.2514, 0.5014, 0.1682], ["Si", 0.4986, 0.2486, 0.1682], ["Ge", 0.7514, 0.0014, 0.1682], ["Si", 0.4986, 0.7486, 0.1682], ["Ge", 0.7514, 0.5014, 0.1682], ["Si", 0.1236, 0.1264, 0.1262], ["Si", 0.3764, 0.3736, 0.1262], ["Si", 0.1236, 0.6264, 0.1262], ["Si", 0.3764, 0.8736, 0.1262], ["Si", 0.6236, 0.1264, 0.1262], ["Si", 0.8764, 0.3736, 0.1262], ["Si", 0.6236, 0.6264, 0.1262], ["Si", 0.8764, 0.8736, 0.1262], ["Si", 0.0012, 0.9933, 0.0869], ["Si", 0.2524, 0.2452, 0.0835], ["Si", 0.9959, 0.5024, 0.0839], ["Si", 0.2502, 0.7515, 0.0865], ["Si", 0.4925, 0.0098, 0.0837], ["Si", 0.7372, 0.2581, 0.0833], ["Si", 0.5031, 0.4964, 0.0862], ["Si", 0.7597, 0.7471, 0.0832], ["Ge", 0.1092, 0.364, 0.0432], ["Si", 0.3892, 0.1468, 0.0368], ["Ge", 0.1198, 0.8633, 0.0421], ["Si", 0.3805, 0.6262, 0.0491], ["Ge", 0.5982, 0.3713, 0.0338], ["Si", 0.8737, 0.1268, 0.0518], ["Ge", 0.6263, 0.8786, 0.0459], ["Si", 0.8936, 0.6313, 0.0361], ["Si", 0.9935, 0.2174, 0.0031], ["Ge", 0.2252, 0.0268, 0.0084], ["Si", 0.0569, 0.7098, 0.9924], ["Ge", 0.2542, 0.4939, 0.0107], ["Si", 0.4856, 0.3355, 0.9643], ["Ge", 0.7766, 0.9928, 0.0066], ["Si", 0.5193, 0.7321, 0.0091], ["Ge", 0.7323, 0.5272, 0.9986], ["O", 0.1489, 0.4831, 0.8473], ["O", 0.6451, 0.414, 0.6305], ["O", 0.2727, 0.8405, 0.5985], ["O", 0.2578, 0.933, 0.9629], ["O", 0.3628, 0.392, 0.433], ["O", 0.3339, 0.3918, 0.9756], ["O", 0.2975, 0.6042, 0.6958], ["O", 0.8872, 0.2553, 0.967], ["O", 0.0877, 0.0993, 0.7701], ["O", 0.0094, 0.0048, 0.4768], ["O", 0.7215, 0.0648, 0.9616], ["Si", 0.2484, 0.4726, 0.5411], ["Si", 0.8293, 0.7614, 0.5665], ["O", 0.6938, 0.2253, 0.579], ["O", 0.8712, 0.624, 0.559], ["Si", 0.1739, 0.9522, 0.5919], ["O", 0.13, 0.9394, 0.7105], ["Si", 0.9914, 0.1107, 0.8106], ["O", 0.4699, 0.7411, 0.8324], ["Si", 0.4125, 0.8494, 0.6198], ["O", 0.7846, 0.1989, 0.8987], ["O", 0.5048, 0.4534, 0.8025], ["O", 0.9646, 0.4788, 0.7933], ["Si", 0.1696, 0.9733, 0.7575], ["O", 0.6166, 0.5339, 0.7104], ["Si", 0.7521, 0.2011, 0.9465], ["O", 0.6359, 0.1274, 0.4194], ["Ca", 0.7432, 0.6559, 0.7401], ["Si", 0.0145, 0.8894, 0.51], ["O", 0.063, 0.0065, 0.9217], ["O", 0.5042, 0.0852, 0.8637], ["O", 0.4774, 0.7667, 0.5159], ["Ca", 0.9327, 0.3338, 0.8948], ["Ca", 0.1851, 0.1399, 0.5234], ["O", 0.3812, 0.8254, 0.8977], ["O", 0.449, 0.1456, 0.5309], ["O", 0.5774, 0.6618, 0.901], ["O", 0.0819, 0.0805, 0.8482], ["O", 0.4204, 0.2494, 0.9252], ["O", 0.1206, 0.1515, 0.6758], ["Si", 0.8835, 0.3562, 0.7868], ["Ca", 0.7149, 0.9676, 0.6485], ["O", 0.4669, 0.2651, 0.6018], ["O", 0.049, 0.6419, 0.6441], ["O", 0.7456, 0.3895, 0.8015], ["O", 0.3138, 0.3349, 0.5417], ["O", 0.0861, 0.4806, 0.7014], ["Si", 0.4438, 0.6972, 0.8814], ["O", 0.6922, 0.8315, 0.8466], ["Si", 0.0549, 0.0212, 0.6755], ["O", 0.5122, 0.8942, 0.5854], ["Si", 0.0432, 0.7435, 0.7781], ["O", 0.1555, 0.6012, 0.981], ["Si", 0.5578, 0.0817, 0.5033], ["Ca", 0.7374, 0.0204, 0.8674], ["O", 0.6388, 0.2753, 0.7284], ["O", 0.4464, 0.7142, 0.6332], ["O", 0.794, 0.3858, 0.526], ["Ca", 0.261, 0.4142, 0.9082], ["O", 0.0136, 0.6872, 0.8238], ["O", 0.8241, 0.8221, 0.6108], ["Ca", 0.7873, 0.9493, 0.7469], ["O", 0.1159, 0.6053, 0.4329], ["Si", 0.5745, 0.1725, 0.7024], ["Si", 0.6913, 0.2899, 0.5336], ["Si", 0.0814, 0.357, 0.4844], ["O", 0.1084, 0.9372, 0.5462], ["O", 0.8902, 0.8546, 0.5324], ["Si", 0.2002, 0.5472, 0.7259], ["Si", 0.6136, 0.7556, 0.8153], ["Ca", 0.1011, 0.286, 0.728], ["O", 0.0723, 0.7781, 0.4847], ["O", 0.9115, 0.9305, 0.9837], ["O", 0.6221, 0.9633, 0.5224], ["O", 0.6321, 0.2803, 0.9562], ["O", 0.9496, 0.2551, 0.8178], ["Ca", 0.7669, 0.3864, 0.6908], ["Si", 0.0188, 0.54, 0.8358], ["Si", 0.9648, 0.9055, 0.9379], ["Si", 0.3849, 0.8928, 0.9437], ["O", 0.6149, 0.0348, 0.7138], ["O", 0.9011, 0.3119, 0.741], ["Ca", 0.3146, 0.5387, 0.8123], ["Si", 0.4266, 0.1154, 0.904], ["O", 0.9234, 0.5253, 0.8725], ["Si", 0.3988, 0.66, 0.4948], ["Ca", 0.7152, 0.5702, 0.5117], ["O", 0.7256, 0.6908, 0.4611], ["Ca", 0.8242, 0.7054, 0.8818], ["O", 0.0407, 0.2825, 0.5237], ["O", 0.3517, 0.5761, 0.5327], ["O", 0.4819, 0.0319, 0.4643], ["O", 0.678, 0.6179, 0.8123], ["Si", 0.5716, 0.8414, 0.5437], ["Si", 0.9851, 0.5268, 0.666], ["Ca", 0.4774, 0.4081, 0.7329], ["Si", 0.6132, 0.2799, 0.6175], ["O", 0.6662, 0.1824, 0.4997], ["Si", 0.6376, 0.4725, 0.8212], ["O", 0.1788, 0.2614, 0.4601], ["O", 0.7481, 0.5228, 0.9401], ["O", 0.1174, 0.8688, 0.7883], ["O", 0.8705, 0.0321, 0.8058], ["Ca", 0.9196, 0.7801, 0.6716], ["O", 0.2934, 0.7275, 0.4697], ["O", 0.6109, 0.8126, 0.7703], ["O", 0.3555, 0.5844, 0.8794], ["O", 0.8529, 0.8838, 0.4349], ["O", 0.1472, 0.6501, 0.7589], ["O", 0.1186, 0.249, 0.9056], ["O", 0.1779, 0.4933, 0.5824], ["O", 0.0267, 0.7693, 0.947], ["O", 0.2831, 0.0787, 0.8889], ["Si", 0.6208, 0.5216, 0.9143], ["Ca", 0.3687, 0.9593, 0.8329], ["Si", 0.1339, 0.1077, 0.8945], ["O", 0.4492, 0.7897, 0.9702], ["O", 0.0819, 0.9481, 0.6312], ["O", 0.7024, 0.8046, 0.6893], ["O", 0.107, 0.1317, 0.9891], ["O", 0.9445, 0.4106, 0.6399], ["O", 0.6814, 0.7479, 0.5525], ["O", 0.3131, 0.9803, 0.7655], ["O", 0.6464, 0.4552, 0.8706], ["O", 0.911, 0.9993, 0.684], ["Ca", 0.9636, 0.4412, 0.5724], ["O", 0.8631, 0.89, 0.9036], ["Ca", 0.4911, 0.8731, 0.7164], ["O", 0.8633, 0.5793, 0.6886], ["O", 0.5562, 0.3628, 0.5345], ["Ca", 0.3207, 0.1398, 0.6486], ["O", 0.433, 0.2109, 0.6983], ["O", 0.6345, 0.1779, 0.6533], ["Si", 0.4453, 0.28, 0.5524], ["O", 0.9255, 0.7717, 0.7505], ["O", 0.6257, 0.6486, 0.9908], ["O", 0.9807, 0.4163, 0.4535], ["O", 0.4128, 0.9504, 0.6551], ["Ca", 0.6291, 0.6246, 0.6518], ["O", 0.2575, 0.436, 0.7527], ["O", 0.4656, 0.0149, 0.9385], ["O", 0.1619, 0.4721, 0.5009], ["O", 0.2388, 0.0813, 0.5873], ["O", 0.4828, 0.5731, 0.4655], ["Ca", 0.2473, 0.6309, 0.6299], ["O", 0.5088, 0.4643, 0.9386]]}, "definitions": "The barrier for holes is the channel's valence edge less the insulator's, and that for electrons is the insulator's conduction edge less the channel's. By our own rule, the glass's valence edge passes over one filled level for every 20 anions, which in oxides usually puts it 0.2 to 0.7 eV under the highest, and with nitrogen can put it further. Its conduction edge passes over up to as many empty levels that are spread over fewer than ten atoms.", "run_times": ["r²SCAN and HSE06 on the channel's crystal in our DFT code (8 atoms): 120 s on 16 vCPUs (Intel Xeon).", "melt, quench and vibrations of the glass with PET-MAD, 6 runs (117 atoms): 1,856 to 2,880 s each on 4 vCPUs (AMD EPYC).", "r²SCAN relaxation of the glass in our DFT code, 6 runs (117 atoms): 149 to 402 s each on 16 vCPUs (AMD EPYC).", "levels of the glass in our DFT code, once with HSE06 and twice with dielectric-dependent PBE0, 6 runs (117 atoms): 276 to 575 s each on 16 vCPUs (AMD EPYC).", "melt and quench of the insulator on the channel with PET-MAD, 10 runs (234 atoms): 1,043 to 1,129 s each on 16 vCPUs (AMD EPYC).", "r²SCAN relaxation of the stack in our DFT code, 10 runs (234 atoms): 159 to 394 s each on 16 vCPUs (AMD EPYC, Intel Xeon)."]}